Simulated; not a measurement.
{"formula": "NiCl2·4H2O", "space_group": "P2_1/c", "property": "orbital make-up of the electronic states", "method": {"name": "r²SCAN+U+rVV10 (U = 2.4 eV on Ni), with Löwdin's projections of the states", "program": "our DFT code", "known_error": "In our tests on eleven compounds of Cr to Ni, VASP's U, which acts on other orbitals than our DFT code's, gave the d states 1 to 9 points more of the valence edge, in one made the lowest empty state another band's, and moved the d states' centre up by up to 0.4 eV and the anion's p down by up to 0.6 in the five where those were compared, while another choice of orbitals often changes a share by 10 to 60% of itself."}, "notes": ["Our DFT code projects the states on free atoms' orbitals, made orthogonal by Löwdin's method, and our own script averages over energy, so counts and shares are approximate.", "A shell's centre is the mean energy of the middle 80% of its filled states, over all its element's atoms, and its marks are the means around their 10% and 90% points. Its count includes its share of the bonds, so a formally empty shell has one too.", "What a shell has below the lowest energy that is counted, as in the 2s bands of N, O and F, is left out, so its count can be short.", "Energies are from the valence-band top, and states are counted down to −12 eV. A shell may have gaps between its marks, so its centre is a mean and needn't be a level. Weight in a distant band can pull a mark far out, and the centre too.", "The U lowers the filled states of the shell that it acts on and raises the empty ones, so these figures depend on its size.", "The shares of the highest filled and the lowest empty state are means over any states that are degenerate with them. Those within 0.3 eV can differ, since a flatter band nearby can outweigh that state.", "The rest of the states lies in shells that aren't named, such as most elements' outer s, or in no orbital, as between the atoms. Most metals' empty p shells aren't projected on, so their neighbours' counts and shares take in part of that weight.", "The remaining notes are on the crystal's structure and ground state.", "In our tests on oxides of divalent Mn or Ni, the gap in r²SCAN with a U was mostly too narrow, by up to 1.8 eV.", "r²SCAN+U+rVV10 can choose the wrong magnetic order, or give one to a crystal that really has none."], "values": {"filled_shells": {"Ni 3d": {"electrons_per_atom": 8.2, "centre_eV": -2.13, "lower_mark_eV": -4.7, "upper_mark_eV": -0.5}, "O 2p": {"electrons_per_atom": 5.0, "centre_eV": -4.33, "lower_mark_eV": -7.6, "upper_mark_eV": -1.1}, "H 1s": {"electrons_per_atom": 0.4, "centre_eV": -7.02, "lower_mark_eV": -7.8, "upper_mark_eV": -3.3}, "Cl 3p": {"electrons_per_atom": 5.6, "centre_eV": -0.95, "lower_mark_eV": -2.6, "upper_mark_eV": -0.2}}, "shares_within_0.3_eV_of_the_valence_band_top_percent": {"Cl 3p": 68, "Ni 3d": 17, "O 2p": 13, "H 1s": 1, "the rest": 1}, "shares_within_0.3_eV_of_the_conduction_band_bottom_percent": {"Ni 3d": 85, "O 2p": 5, "Cl 3p": 5, "H 1s": 1, "the rest": 4}, "shares_of_the_highest_filled_state_percent": {"Cl 3p": 65, "Ni 3d": 19, "O 2p": 14, "H 1s": 1, "the rest": 2}, "shares_of_the_lowest_empty_state_percent": {"Ni 3d": 84, "Cl 3p": 6, "O 2p": 3, "H 1s": 2, "the rest": 5}}, "structure": {"cell": {"a": 5.888, "b": 9.086, "c": 11.396, "beta": 110.08}, "sites": [["Ni", "4e", 0.249, 0.1683, 0.2397], ["O", "4e", 0.0301, 0.6176, 0.1939], ["O", "4e", 0.1688, 0.5233, 0.6395], ["O", "4e", 0.4834, 0.0354, 0.3712], ["O", "4e", 0.4878, 0.7274, 0.3331], ["H", "4e", 0.0056, 0.1576, 0.3907], ["H", "4e", -0.0064, 0.0613, 0.9011], ["H", "4e", 0.0382, 0.5111, 0.1811], ["H", "4e", 0.2821, 0.5715, 0.6065], ["H", "4e", 0.3254, 0.688, 0.288], ["H", "4e", 0.3759, 0.5668, 0.0598], ["H", "4e", 0.4721, 0.1947, 0.0799], ["H", "4e", 0.5037, 0.0696, 0.6447], ["Cl", "4e", 0.0285, 0.6929, 0.9287], ["Cl", "4e", 0.3528, 0.1339, 0.8863]], "relaxed_in": "r²SCAN+U+rVV10 (U = 2.4 eV on Ni)", "starting_structure": "a calculated one from the Materials Project"}, "ground_state": {"method": "r²SCAN+U+rVV10", "program": "our DFT code", "energy_above_hull_meV_per_atom": 0, "magnetic_order": "antiferromagnetic"}, "run_times": {"this_property": ["Our DFT code, r²SCAN+U+rVV10 single point with density of states (60 atoms, 45 k-points, 360-point k-mesh for the density of states, spin-polarised): 22 min on 16 vCPUs (Intel Xeon)."]}}